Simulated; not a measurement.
{"formula": "RuSb2", "space_group": "Pnnm", "property": "electric field gradients and quadrupole couplings", "method": {"name": "r²SCAN", "program": "dft", "known_error": "In our tests on 74 crystals, 83 quadrupole couplings of various elements lay typically 10% from the measured ones, and within 25% four times in five, though small ones can be far off."}, "notes": ["The gradients are for atoms at rest. Vzz is the tensor's principal value of largest size. A coupling is the size of eQVzz/h, for the isotope's tabulated quadrupole moment Q (Stone, IAEA, INDC(NDS)-0833, 2021).", "Spin–orbit coupling is left out, which can move the gradients at and beside Sb. In our tests it moved some heavy elements' by next to nothing, and Bi's in Bi₂Se₃ by over half."], "caution": "Some of these results are doubtful; see the notes after them.", "structure": {"cell": {"a": 5.979, "b": 6.714, "c": 3.214}, "sites": [["Ru", "2a", 0, 0, 0], ["Sb", "4g", 0.1825, 0.3588, 0]], "relaxed_in": "r²SCAN", "starting_structure": "a measured one from the Crystallography Open Database"}, "values": {"sites": {"Ru": {"Vzz_1e21_V_per_m2": 14.4, "asymmetry": 0.83, "isotope": "101Ru", "quadrupole_coupling_size_MHz": 160, "highest_NQR_line_MHz": 43.6}, "Sb": {"Vzz_1e21_V_per_m2": -25.2, "asymmetry": 0.67, "Vzz_axis": "at 14° to its shortest bond (to Ru)", "isotope": "121Sb", "quadrupole_coupling_size_MHz": 331, "highest_NQR_line_MHz": 92.3}}}, "ground_state": {"method": "r²SCAN", "program": "dft", "energy_above_hull_meV_per_atom": 0, "magnetic_order": "none"}, "notes_on_the_results": {"notes": ["By Löwdin's projections, Sb's p orbital along the axis of Vzz holds 1.22 electrons, and the two across it 1.00 each on average. These counts move charge from anions to cations, so they compare only between sites with like neighbours, and to about 0.03 electron. They can explain a change of tens of percent in a gradient, but no smaller one.", "Where the asymmetry is near 1, Vzz's sign and axis say little.", "The remaining notes are on the crystal's structure and ground state.", "In r²SCAN, a gap as narrow as this crystal's is often half the real one, or less."]}, "run_times": {"this_property": ["r²SCAN single point with electric field gradients (6 atoms, 300 k-points): 5 s on 4 vCPUs (AMD EPYC).", "r²SCAN single point (6 atoms, 300 k-points): 6 s on 4 vCPUs (AMD EPYC).", "Together these used 44 vCPU-seconds."]}}